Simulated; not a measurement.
{"formula": "Cu2ZnO3", "space_group": "Pmmn", "property": "dielectric response", "method": {"name": "r²SCAN finite displacements for the vibrations and the Born charges, by forces and Berry phases, and HSE06 perturbation theory for the electronic permittivity, at 0 K, in its magnetic order and averaged over that order's domains", "program": "dft", "known_error": "In our tests of this method on magnetic insulators in which HSE06 gave a value, most of them with a U, the electronic permittivity was typically 5% from the measured one (12 crystals, whose mean errors reached 10%), and the static one typically 7% (15, many measured at room temperature, whose mean errors reached 21%)."}, "notes": ["Perturbation theory here doesn't take r²SCAN with spin, so the electronic permittivity is HSE06's, on the same structure.", "The indices and the reflectance, at normal incidence, hold well below the gap and above the vibrations, and the polarisability is by Clausius and Mossotti's relation. A single permittivity is a mean over directions, and the single index and the reflectance follow from the mean electronic permittivity. The principal indices are listed lowest first, and the birefringence is their spread.", "Tensors have x along a and y in the plane of a and b, and a Born tensor is that of the atom at its site's listed position, with a row for each direction of the field. An element's sites are numbered in the structure's order.", "The listed frequencies are harmonic, at Γ and transverse, with each degenerate set given once. Stability away from Γ wasn't calculated.", "The remaining notes are on the crystal's structure and ground state.", "r²SCAN can choose the wrong magnetic order, or give one to a crystal that really has none."], "caution": "Some of these results are doubtful; see the notes after them.", "structure": {"origin_choice": 2, "cell": {"a": 3.912, "b": 9.52, "c": 3.298}, "sites": [["Cu", "4e", 0.25, 0.5858, 0.1786], ["Zn", "2a", 0.25, 0.25, 0.3239], ["O", "2b", 0.25, 0.75, 0.5166], ["O", "4e", 0.25, 0.0916, 0.8876]], "relaxed_in": "r²SCAN", "starting_structure": "a calculated one from the Open Quantum Materials Database"}, "values": {"static_permittivity": 12.5, "electronic_permittivity": 5.04, "ionic_permittivity": 7.49, "refractive_index": 2.24, "principal_refractive_indices": [2.062, 2.216, 2.438], "birefringence": 0.375, "reflectance_below_the_gap": 0.147, "electronic_polarisability_Å3_per_formula_unit": 8.41, "static_permittivity_tensor": [[11.0, 0, 0], [0, 14.8, 0], [0, 0, 11.9]], "electronic_permittivity_tensor": [[5.94, 0, 0], [0, 4.91, 0], [0, 0, 4.25]], "born_charges_e": [{"site": "Cu", "mean": 1.87, "tensor": [[2.4, 0, 0], [0, 1.89, 0.54], [0, 0.2, 1.3]]}, {"site": "Zn", "mean": 2.42, "tensor": [[2.33, 0, 0], [0, 2.47, 0], [0, 0, 2.46]]}, {"site": "O1", "mean": -1.92, "tensor": [[-1.88, 0, 0], [0, -2.05, 0], [0, 0, -1.82]]}, {"site": "O2", "mean": -2.12, "tensor": [[-2.63, 0, 0], [0, -2.1, 0.15], [0, -0.19, -1.63]]}], "infrared_active_frequencies_cm-1": [79, 139, 175, 176, 187, 290, 314, 398, 443, 478, 509, 529, 548], "permittivity_that_each_adds": [1.38, 0.88, 0.25, 0.45, 0.17, 0.47, 1.11, 0.26, 0.67, 1.29, 0.32, 0.22, 0.03], "other_optical_frequencies_cm-1": [75, 115, 118, 124, 142, 149, 210, 214, 227, 248, 276, 291, 423, 448, 477, 504, 508, 547, 553, 570], "highest_polar_longitudinal_frequency_cm-1": 648}, "ground_state": {"method": "r²SCAN", "program": "dft", "energy_above_hull_meV_per_atom": 65, "magnetic_order": "antiferromagnetic"}, "notes_on_the_results": {"notes": ["Of the 7.49 that the ions add to the mean permittivity, 1.38 comes from the vibration at 79 cm⁻¹ (kinetic energy 76% Cu and 20% O), 1.29 from that at 478 cm⁻¹ (82% O and 13% Cu) and 1.11 from that at 314 cm⁻¹ (86% O and 11% Cu). The polar vibrations' mean frequency, weighted by what each adds and taken over inverse squares, is 152 cm⁻¹.", "The lowest optical vibration's kinetic energy is 57% Zn and 33% Cu, and the highest one's 92% O.", "Where the gap without exact exchange is narrow or closed, as it is here, HSE06's electronic permittivity can be far off.", "Whether it has a gap depends on its magnetic state, since it is a metal in at least one other that was tried.", "The structure's symmetry forbids piezoelectricity.", "For comparison, the crystal was relaxed again and calculated wholly in PBEsol, with a U of 7 eV on Cu. Its volume there is 1.4% smaller. Its gap on the k-mesh is then 1.54 eV. That gives a mean electronic permittivity of 8.26 and a static one of 17.0, with the lowest vibration at 71 cm⁻¹. That relaxation, and any run in PBEsol with phonons or Berry phases, count in this record's times, but not in its values.", "The remaining notes are on the crystal's structure and ground state.", "Without a U, the gap in r²SCAN of a compound with moments on an open d shell can be several times too narrow."]}, "run_times": {"this_property": ["r²SCAN finite-difference Γ-point phonons with their ground state (24 atoms, 96 k-points, spin-polarised): 6.2 min on 16 vCPUs (AMD EPYC).", "r²SCAN single point with Berry-phase polarisation, 19 runs (24 atoms, 220 k-points, spin-polarised): 17 s to 2.2 min each on 16 vCPUs (AMD EPYC), summing to 27 min.", "HSE06 single point (24 atoms, 40 k-points, spin-polarised): 46 s on 16 vCPUs (AMD EPYC).", "HSE06 DFPT permittivity and Born charges with their ground state (24 atoms, 40 k-points, further k-points of its own for the field's response, spin-polarised): 7.8 min on 32 vCPUs (AMD EPYC).", "PBEsol+U single point, 4 runs (24 atoms, spin-polarised): from 12 s (18 k-points, light settings) to 24 s (48 k-points) on 4 vCPUs (AMD EPYC), summing to 71 s.", "PBEsol+U single point (24 atoms, 144 k-points, spin-polarised): 18 s on 16 vCPUs (AMD EPYC).", "PBEsol+U search for the lowest filling of the orbitals, 2 runs (24 atoms, 15 k-points, spin-polarised, light settings): 10 to 26 s each on 4 vCPUs (AMD EPYC).", "PBEsol+U relaxation (24 atoms, 48 k-points, spin-polarised, 6 steps): 16 s on 16 vCPUs (AMD EPYC).", "PBEsol+U single point with band energies, 3 runs (24 atoms, 144 k-points, spin-polarised): from 19 s (bands at 26 k-points) to 33 s (bands at 93 k-points) on 16 vCPUs (AMD EPYC), summing to 76 s.", "PBEsol+U DFPT Γ-point phonons, permittivity and Born charges with their ground state (24 atoms, 60 k-points, further k-points of its own for the field's response, spin-polarised): 3.3 min on 16 vCPUs (AMD EPYC).", "Together these used 15 vCPU-hours."]}}